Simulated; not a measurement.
{"formula": "Mg6Se5S", "space_group": "C2/m", "property": "point defect", "of": {"defect": "F on S's site"}, "method": {"name": "HSE06 supercell at one k-point, with the atoms held where r²SCAN left them after a search in PBEsol, and corrected for its size", "program": "VASP 6.6.1, with our DFT code for the band gap and the permittivities, and pydefect 0.10.1 for the correction", "known_error": "Twenty donors' levels were 0.13 eV from measured ones on average, but the eight deeper than 0.1 eV were 0.3 off and the worst 1.2."}, "notes": ["Charges from +1 to −1 were calculated, in a supercell of 48 atoms whose images lie 10.2 Å apart. There, at one mean-value k-point, away from Γ, VASP relaxed eleven defect structures with PBEsol, and then, with r²SCAN, the best at each charge that the defect held. A relaxation stops, often at its first step in the second functional, once it is predicted to gain under 4 meV more in the first or 8 meV in the second, and that gain is counted. One that runs out of steps may have up to 50 meV left. The size correction (after Kumagai and Oba) uses a static permittivity of 17.1 to 17.2 by axis.", "Only the nearest neighbours are listed, so longer bonds may be left out.", "The remaining notes are on the crystal's structure and ground state.", "The gap in r²SCAN is typically 20 to 30% too narrow, by our tests."], "caution": "Some of these results are doubtful; see the notes after them.", "values": {"host_band_gap_eV": 2.78, "stable_charges": [1, 0], "transition_levels": [{"charges": "+1/0", "above_valence_band_eV": 2.76, "below_conduction_band_eV": 0.01, "kind": "shallow donor"}]}, "structure": {"cell": {"a": 6.65, "b": 11.519, "c": 6.648, "beta": 109.47}, "sites": [["Mg", "4i", 0.2573, 0, 0.7463], ["Mg", "8j", 0.2447, 0.3375, 0.7469], ["Se", "2a", 0, 0, 0], ["Se", "4g", 0, 0.3331, 0], ["Se", "4h", 0, 0.1669, 0.5], ["S", "2d", 0, 0.5, 0.5]], "relaxed_in": "r²SCAN", "starting_structure": "a calculated one from the Alexandria database"}, "ground_state": {"method": "r²SCAN", "program": "our DFT code", "energy_above_hull_meV_per_atom": 16, "magnetic_order": "none"}, "notes_on_the_results": {"notes": ["VASP then ran HSE06 on two of the defect's structures and on the perfect cell, with the atoms held. Those are the states that were stable in r²SCAN or might become so, and the hybrid hasn't tested any other charge. The valence-band top is the perfect cell's highest level, moved by r²SCAN's step from its k-point to the true top, and the gap of 2.8 eV is HSE06's by our DFT code.", "As the Fermi level rises through the gap, the defect's charge goes from +1 to 0. (+1/0) is shallow: no deeper state of its electron was found, and a hydrogen-like model with a calculated band mass of 0.31 free-electron masses binds it by roughly 0.014 eV. No negative state was found to be stable in the gap.", "Counting from the valence-band top, the study from r²SCAN's energies, in the same gap, has (+1/0) shallow, about 0.014 eV from the conduction-band bottom by a hydrogen-like model.", "At a charge of +1, it has 3 Mg at 2.15 to 2.18 Å, where S had 6 Mg at 2.66 Å (of which 3 Mg are now 3.48 to 3.51 Å away), and lies 0.8 Å off the site.", "A shallow level's depth isn't the hybrid's own, since the model takes its mass and permittivity from the study in r²SCAN. HSE06 often makes so wide a gap too narrow, by a few tenths of an eV or, in the widest, by over 2 eV, so levels may lie further from one edge or both than is given, and one just inside the true gap may be missed."]}, "run_times": {"this_property": ["Our DFT code, r²SCAN single point (12 atoms, 36 k-points): 6 s on 4 vCPUs (AMD EPYC).", "Our DFT code, HSE06 single point with band energies (12 atoms, 36 k-points, bands at 2 k-points): 66 s on 16 vCPUs (AMD EPYC).", "Our DFT code, r²SCAN single point with band energies (12 atoms, 100 k-points, bands at 4 k-points): 13 s on 4 vCPUs (AMD EPYC).", "Our DFT code, r²SCAN DFPT Γ-point phonons, permittivity and Born charges with their ground state (12 atoms, 4×4×4 k-mesh, further k-points of its own for the field's response): 51 s on 16 vCPUs (AMD EPYC).", "pydefect, finite-size charge corrections, 10 runs: 2 to 3 s each on 4 vCPUs, summing to 21 s.", "Its runs, timed or not, include those on the perfect crystal, and the semilocal search for the defect's structures."]}}